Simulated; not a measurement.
{"formula": "Li2CdSiS4", "space_group": "Pmn2_1", "property": "spontaneous polarisation and its reversal", "method": {"name": "r²SCAN, by the Berry phase along a path from a relaxed non-polar structure, at 0 K", "program": "The DFT code, with our own scripts for that structure, the path, the branch and the barrier", "known_error": "No measurement tests this route's polarisation, but those of 22 ferroelectric phases were typically 28% from the measured ones in our tests."}, "notes": ["The polarisation by this route is the change from the reference, a non-polar structure halfway to the reversed crystal, on the one branch that the Berry phase follows over 7 points of a path from there to the crystal, which are interpolated and not relaxed. It is the charge that this route carries, and one that moves other atoms, or turns whole molecules, can give another size or the opposite sign.", "The reference was relaxed with its symmetry held, and is given with its own axes, origin and order of sites.", "The shifts of the crystal's sites run from the reference to the crystal, and are measured from the mean of the S atoms.", "The reference is the top of the path. Another route could be easier.", "The ideal field comes from the path's steepest slope of the energy against the polarisation, with the whole crystal turning over at once. Real crystals switch at far lower fields, by moving the walls between domains, if they don't break down first.", "Of five far references that were found, DFT was given only the two that a learned potential, PET-OMat, chose after relaxing each itself. No value here is the potential's.", "References were sought only in the crystal's primitive cell. An antipolar order that needs a larger cell wasn't tried, and could lie far lower, even below the crystal.", "The remaining notes are on the crystal's structure and ground state.", "The gap in r²SCAN is typically 20 to 30% too narrow, by our tests."], "caution": "Some of these results are doubtful; see the notes after them.", "values": {"spontaneous_polarisation_μC_per_cm2": null, "switching_barrier_upper_bound_meV_per_atom": 197, "polar_well_depth_upper_bound_meV_per_atom": 197, "ideal_switching_field_upper_bound_MV_per_cm": 47.9, "polarisation_by_this_route_μC_per_cm2": 60.6, "its_components_along_the_axes_μC_per_cm2": {"c": 60.6}, "quanta_between_branches_μC_per_cm2": {"c": 30.7}, "shifts_along_the_polarisation_Å": {"Li": 0.79, "Cd": 0.78, "Si": 0.79, "S1": 0.17, "S2": -0.25, "S3": 0.04}, "reference_band_gap_eV": 1.74, "reference_energy_above_the_crystal_meV_per_atom": 197, "reference_structure": {"space_group": "Pmmn", "origin_choice": 2, "cell": {"a": 5.399, "b": 7.916, "c": 7.487}, "sites": [["Li", "4e", 0.25, 0.5107, 0.1744], ["Cd", "2a", 0.25, 0.25, 0.639], ["Si", "2b", 0.25, 0.75, 0.6872], ["S", "2a", 0.25, 0.25, 0.3107], ["S", "2b", 0.25, 0.75, 0.4032], ["S", "4e", 0.25, 0.5218, 0.8353]]}}, "structure": {"cell": {"a": 7.662, "b": 6.801, "c": 6.342}, "sites": [["Li", "4b", 0.2457, 0.1702, 0], ["Cd", "2a", 0, 0.3554, 0.4998], ["Si", "2a", 0, 0.6756, 1.0006], ["S", "2a", 0, 0.3761, 0.903], ["S", "2a", 0, 0.6947, 0.3361], ["S", "4b", 0.223, 0.8282, 0.8825]], "relaxed_in": "r²SCAN", "starting_structure": "a calculated one from the Open Quantum Materials Database"}, "ground_state": {"method": "r²SCAN", "program": "dft", "energy_above_hull_meV_per_atom": 0, "magnetic_order": "none"}, "notes_on_the_results": {"notes": ["The polarisation is given as this route's and not as the crystal's, since the route breaks covalent bonds of S and Si, and so doesn't show that a field could reverse the crystal.", "The path has a gap at every point that was calculated.", "The search went on to far references, which take a large shear, or a shift of over 1.2 Å for some atom or 0.56 Å as a root mean square. Their paths' values are printed only for comparison, since a real crystal may well not switch by so long a route.", "A far one, in space group Pmna, lies 396 meV per atom above the crystal. Its unrelaxed path's barrier is 396 meV per atom, and it carries 31.6 μC/cm².", "A far one, in space group I4/mmm, lies 340 meV per atom above the crystal. It gives no polarisation, since it has no gap, or one under 0.15 eV, in r²SCAN (whose gaps are usually too narrow)."]}, "run_times": {"this_property": ["r²SCAN relaxation, 3 runs (16 atoms, 36 k-points): from 17 s (11 steps) to 28 s (10 steps) on 4 vCPUs, summing to 64 s.", "r²SCAN relaxation, 3 runs (16 atoms): from 7 s (45 k-points, 2 steps) to 22 s (144 k-points, 6 steps) on 16 vCPUs, summing to 50 s.", "r²SCAN single point, 2 runs (16 atoms, 128 k-points): 12 to 20 s each on 4 vCPUs.", "r²SCAN single point with band energies, 2 runs (16 atoms): 10 s (36 k-points, bands at 72 k-points) and 11 s (45 k-points, bands at 55 k-points) on 16 vCPUs (Intel Xeon).", "r²SCAN single point with band energies, 3 runs (16 atoms): from 8 s (36 k-points, bands at 19 k-points) to 14 s (45 k-points, bands at 16 k-points) on 4 vCPUs, summing to 32 s.", "r²SCAN single point with Berry-phase polarisation, 7 runs (16 atoms, 150 k-points): 14 to 25 s each on 4 vCPUs, summing to 2.1 min.", "r²SCAN single point with Berry-phase polarisation, 11 runs (16 atoms, 6×6×6 k-mesh): 9 to 17 s each on 16 vCPUs, summing to 2.5 min.", "The learned potential PET-OMat, screening of polarisation-switching paths (16 atoms, 5 paths): 26 s on 4 vCPUs (AMD EPYC).", "Together these used 78 vCPU-minutes."]}}